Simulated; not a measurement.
{"formula": "CaSn2Se3", "space_group": "Immm", "property": "effective masses", "method": {"name": "r²SCAN+rVV10 without spin–orbit coupling or phonons, as the bare bands' conductivity masses, averaged over each edge's carriers at 300 K", "program": "The DFT code and BoltzTraP2 26.3.1", "known_error": "In our tests against HSE06 with spin–orbit coupling, r²SCAN's mean masses were 8% off for the electrons of 12 semiconductors and 13% off for the holes of nine, which were mostly too light."}, "notes": ["A carrier's mass is the harmonic mean over directions.", "The distance to the next band is the least at one k-point, among the states within 0.1 eV of the edge.", "Spin–orbit coupling on its heavy atoms can change the masses markedly.", "Coordinates of k are in the reciprocal axes of the conventional cell."], "caution": "The crystal's structure or ground state is in some doubt; see the notes after the results.", "structure": {"cell": {"a": 4.226, "b": 5.968, "c": 12.741}, "sites": [["Ca", "2a", 0, 0, 0], ["Sn", "4i", 0, 0, 0.3342], ["Se", "2d", 0.5, 0, 0.5], ["Se", "4j", 0.5, 0, 0.1629]], "relaxed_in": "r²SCAN+rVV10", "starting_structure": "a calculated one from the Alexandria database"}, "values": {"electron_mass_mₑ": 0.19, "electron_masses_by_direction_mₑ": {"along b": 0.087, "along c": 0.43, "along a": 0.6}, "electron_density_of_states_mass_mₑ": 0.45, "effective_density_of_conduction_states_at_300_K_per_cm3": 7.6e+18, "conduction_bottom_at": "zone-boundary point k = (0.5, 0.5, 0)", "distance_to_the_next_conduction_band_eV": 0.58, "hole_mass_mₑ": 0.16, "hole_masses_by_direction_mₑ": {"along b": 0.079, "along a": 0.29, "along c": 0.33}, "hole_density_of_states_mass_mₑ": 0.29, "effective_density_of_valence_states_at_300_K_per_cm3": 3.9e+18, "valence_top_at": "near k = (0, 0.56, 0)", "distance_to_the_next_valence_band_eV": 1.16}, "ground_state": {"method": "r²SCAN+rVV10", "program": "dft", "energy_above_hull_meV_per_atom": 54, "magnetic_order": "none"}, "notes_on_the_results": {"notes": ["The remaining notes are on the crystal's structure and ground state.", "At its size, the gap in r²SCAN+rVV10 is typically 20 to 40% too narrow, by our tests, and can be under half the real one."]}, "run_times": {"this_property": ["r²SCAN+rVV10 single point with band energies, 2 runs (6 atoms, 144 k-points): 5 s (bands at 1 k-point) and 15 s (bands at 65 k-points) on 4 vCPUs (AMD EPYC).", "r²SCAN+rVV10 single point with band energies, 5 runs (6 atoms, 144 k-points): from 6 s (bands at 224 k-points) to 9 s (bands at 251 k-points) on 16 vCPUs (AMD EPYC), summing to 38 s.", "BoltzTraP2, band interpolation and Boltzmann transport (6 atoms, 3 bands, 758 irreducible k-points): 33 s on 4 vCPUs (Intel Xeon).", "Together these used 14 vCPU-minutes."]}}